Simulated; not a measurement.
{"formula": "Ni2PdCu6", "space_group": "P-6m2", "property": "plasma frequency and Fermi velocity", "method": {"name": "r²SCAN", "program": "The DFT code and BoltzTraP2 26.3.1", "known_error": "In our tests on 28 metals, its plasma frequencies missed the measured ones by 13% in the median and were mostly too high, most of all in the magnets Fe and FeSn, at 1.7 and 2.6 times the measured."}, "notes": ["BoltzTraP2 interpolated the bands from 972 irreducible k-points. The sums over the Fermi surface are at 300 K, without spin–orbit coupling. The plasma frequency is Drude's, unscreened. All electrons are taken to have one mean free path λ, which isn't calculated. Correlations that make electrons heavier are left out.", "These are the figures of the magnetic order that is given, and can change much with that order."], "caution": "The crystal's structure or ground state is in some doubt; see the notes after the results.", "structure": {"cell": {"a": 2.545, "c": 19.01}, "sites": [["Ni", "2g", 0, 0, 0.3316], ["Pd", "1c", "1/3", "2/3", 0], ["Cu", "2g", 0, 0, 0.1176], ["Cu", "2h", "1/3", "2/3", 0.2254], ["Cu", "2h", "1/3", "2/3", 0.4372]], "relaxed_in": "r²SCAN", "starting_structure": "a calculated one from the Alexandria database"}, "values": {"plasma_frequency_eV": 6.31, "rms_fermi_velocity_1e5_m_per_s": 6.18, "resistivity_times_mean_free_path_1e-16_ohm_m2": 7.99, "lowest_plasma_frequency_eV": 4.73, "highest_plasma_frequency_eV": 6.96, "resistivity_times_mean_free_path_along_best_axis_1e-16_ohm_m2": 6.39, "resistivity_times_mean_free_path_along_worst_axis_1e-16_ohm_m2": 15.9, "spin_polarisation_of_current_percent": 14}, "ground_state": {"method": "r²SCAN", "program": "dft", "energy_above_hull_meV_per_atom": 120, "magnetic_order": "ferromagnetic", "kind_of_order_is_decided_in_this_method": false}, "notes_on_the_results": {"notes": ["The plasma frequency is 6.96 eV in the ab plane and 4.73 along c, with a root mean square of 6.31.", "The resistivity times λ is 6.39 × 10⁻¹⁶ Ω m² in the ab plane and 15.9 along c, with a harmonic mean of 7.99.", "The mean plasma frequency is 4.76 eV for the majority spin and 4.13 eV for the minority spin, which add in squares. In these sums the two spins have 0.19 and 0.28 states per eV and atom, with root-mean-square velocities of 7.39 and 5.22 × 10⁵ m/s. With one relaxation time, the current's spin polarisation is 14%, in favour of the majority spin.", "The remaining notes are on the crystal's structure and ground state.", "The magnetic order is undecided, since the lowest states are too close to rank with confidence. DFT often gives a metal weak moments that the real one lacks, so this one's may not be real."]}, "run_times": {"this_property": ["r²SCAN single point with band energies, 9 runs (9 atoms, 1,083 k-points, spin-polarised): from 35 s (bands at 381 k-points) to 1.7 min (bands at 320 k-points) on 16 vCPUs, summing to 9.5 min.", "BoltzTraP2, band interpolation and Boltzmann transport, 4 runs (9 atoms): from 39 s (25 bands, 74 irreducible k-points) to 65 s (26 bands, 972 irreducible k-points) on 4 vCPUs (AMD EPYC), summing to 3.5 min.", "Together these used 2.8 vCPU-hours."]}}